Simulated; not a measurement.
{"formula": "YFeNiP2", "space_group": "I-4m2", "property": "magnetic moments under pressure", "method": {"name": "r²SCAN, from cells of slightly less and more volume with the shape and atoms relaxed, at 0 K", "program": "dft", "known_error": "In our tests of r²SCAN on three strongly magnetic metals, the net moment's fall with pressure was within 12% of the measured one in two of them, but three times too small in YFe₂, and in 29 crystals whose d ln m/d ln V was 1 or more, another meta-GGA found no magnetic order in half, and typically differed by a factor of two in the rest."}, "notes": ["The remaining notes are on the crystal's structure and ground state.", "r²SCAN puts the magnetic metals Cr, Fe and Co too low in energy beside many of their compounds, so one that has been made can seem unstable, most of all where that element is among its competing phases.", "r²SCAN can give a metal moments that are too large, or that the real one lacks, and can choose the wrong order."], "caution": "The crystal's structure or ground state is in some doubt; see the notes after the results.", "structure": {"cell": {"a": 3.861, "c": 9.447}, "sites": [["Y", "2a", 0, 0, 0], ["Fe", "2c", 0, 0.5, 0.25], ["Ni", "2d", 0, 0.5, 0.75], ["P", "4e", 0, 0, 0.3724]], "relaxed_in": "r²SCAN", "starting_structure": "a calculated one from the Open Quantum Materials Database"}, "values": {"log_moment_slope_with_log_volume": 1.13, "hydrostatic_bulk_modulus_GPa": 143}, "ground_state": {"method": "r²SCAN", "program": "dft", "energy_above_hull_meV_per_atom": 41, "magnetic_order": "ferromagnetic", "kind_of_order_is_decided_in_this_method": false}, "notes_on_the_results": {"notes": ["With 2% less and more volume (steps of 0.02 in ln V), and the shape and atoms relaxed, in the same magnetic order, the pressure changes by +3.01 and −2.71 GPa, which is a bulk modulus of 143 GPa. Each 1% of volume changes a by 0.29% and c by 0.41%.", "The integral of the spin density's size, which is 0.46 μB per atom, changes by −2.31% when squeezed and by +2.21% when stretched, so d ln m/d ln V is 1.13. The net moment changes by −0.033 and +0.030 μB per formula unit.", "The remaining notes are on the crystal's structure and ground state.", "The magnetic order is undecided, since the lowest states are too close to rank with confidence."]}, "run_times": {"this_property": ["r²SCAN relaxation in a fixed cell, 5 runs (5 atoms, 1,600 k-points, spin-polarised): from 14 s (2 steps) to 21 s (3 steps) on 16 vCPUs (AMD EPYC), summing to 82 s."]}}